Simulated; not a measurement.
{"formula": "Ba3HfV2O9", "space_group": "C2", "property": "band gap", "method": {"name": "HSE06, without phonons or spin–orbit coupling, but for the values that name the coupling", "program": "dft", "known_error": "In our tests on seven magnetic oxides of Ti or V, HSE06's gap was 0.9 to 2.2 eV wider than the measured one."}, "notes": ["Whether the gap is direct is judged in the zone of the magnetic cell, which is twice as large as the crystal's primitive cell and folds its bands.", "Excitations within a partly filled d shell can absorb light far below this gap.", "That is with the moments along c, and is only an estimate, since a magnet's band edges may be other states in the two methods.", "The remaining notes are on the crystal's structure and ground state.", "r²SCAN+U can choose the wrong magnetic order, or give one to a crystal that really has none.", "A U can give moments to a compound with one d electron that really has none, as it does the metal SrVO₃, and VO₂, whose ions really pair.", "With a U, an order of the d orbitals can distort a crystal far more than it really does."], "caution": "The crystal's structure or ground state is in some doubt; see the notes after the results.", "values": {"band_gap_eV": 2.58, "gap_type": "indirect, but nearly direct", "least_direct_gap_eV": 2.6, "band_gap_with_spin_orbit_eV": 2.57, "sizes_of_the_largest_moments_within_atomic_spheres_μB": {"V": 0.75}}, "structure": {"cell": {"a": 9.93, "b": 5.694, "c": 7.002, "beta": 90.55}, "sites": [["Ba", "2a", 0, 0, 0], ["Ba", "4c", 0.1668, 0.4994, 0.328], ["Hf", "2b", 0, 0.998, 0.5], ["V", "4c", 0.1633, 0.49, 0.8342], ["O", "2a", 0, 0.5068, 0], ["O", "4c", 0.0836, 0.2579, 0.6727], ["O", "4c", 0.0883, 0.7419, 0.6778], ["O", "4c", 0.171, 0.9999, 0.3314], ["O", "4c", 0.2457, 0.2853, 0.9914]], "relaxed_in": "r²SCAN+U (U = 1 eV on V)", "starting_structure": "a calculated one from the Alexandria database"}, "ground_state": {"method": "r²SCAN+U", "program": "dft", "energy_above_hull_meV_per_atom": 50, "band_gap_eV": 1.15, "band_gap_with_spin_orbit_eV": 1.14, "magnetic_order": "antiferromagnetic"}, "notes_on_the_results": {"notes": ["The gap with spin–orbit coupling is HSE06's, less the 0.01 eV that the coupling takes from the gap in r²SCAN+U on this structure.", "The remaining notes are on the crystal's structure and ground state.", "The crystal's relaxation began in space group P-3m1 with 15 atoms in the primitive cell, and didn't keep that symmetry.", "The lowest calculated mixture of competing phases rests on the fitted energy of V, with which that metal's compounds are usually off by 0.1 eV for each of its atoms, and seldom by over 0.3. Alloys and other metal-rich compounds of V are left out in r²SCAN+U, and one of them might lower the mixture."]}, "run_times": {"this_property": ["HSE06 single point with band energies (30 atoms, 30 k-points, bands at 4 k-points, spin-polarised): 3.0 min on 16 vCPUs (AMD EPYC)."]}}